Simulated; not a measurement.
{"series": "Zn clusters on bare β-Si₃N₄(0001)", "what_changes": "the number of atoms", "about": "These values are gathered from the members' own records, and the series may have further members that aren't given here. A pair of members is compared in the methods that have both. The methods disagree on it if two put it in opposite orders, each by more than any stated margin, and it's otherwise too close to tell if one is within that margin. Signs are counted likewise. A percentage is null where the mean size is within the margin. Agreement between methods doesn't show that they're right.", "quantities": [{"quantity": "binding of the last atom, against a lone adatom, in eV", "methods_and_checks": ["Slab DFT in our DFT code, on the lowest flat and heaped clusters that a search with learned potentials and DFT found. Each semilocal method relaxed those, and any hybrid's or VASP's values are single points. A positive binding is a gain. One that breaks or much stretches a bond of the slab counts as reacted, and is used only where no other was found, or where most clusters react. A cluster is heaped if an atom sits on top of others, or stands over 1.2 Å above one and clearly further from the slab, so an upright one counts. Any other is called flat, and can be tilted, puckered or even three-dimensional. Either may be a saddle. This method missed our own marks against measurements. In r²SCAN+rVV10, dimers' binding on metals had a median error of 47% (0.09 eV; always guessing the measured median gives 34%), too strong in 6 of 14, with the right sign in 10 of 11 changes over 0.1 eV. Lone atoms' binding, nearly all on metals, had a median error of 26% (0.53 eV; always guessing the measured median gives 15%), too strong in 21 of 26, with the right sign in 48 of 62 changes over 0.1 eV. Whether the flat cluster of six is the lower gave the observed wetting in 50 of 59 pairs, and wrongly said 'wets' in 9 and 'does not wet' in 0, while guessing that metals alone are wetted gets 50. No nitride, silica or passivated face was among these. The search can miss a form's lowest cluster, and the slab, its mesh or a sheet's cell can be too small. A search of twice the effort from another seed, on 25 random pairs whose surface mostly stays intact, ended over 0.1 eV lower for 8 of 129 structures and as much higher for 1 (by at most 1.2 eV, or 11% of that one's binding against free atoms). It found 6 forms that the first hadn't, and missed 3. With a denser mesh (and a metal one layer thicker) or a wider sheet, the binding per atom of 12 clusters of four against free atoms moved by at most 0.09 eV (2%). Heaped less flat moved by at most 0.11 eV (10% of its mean size), but for one case whose new search missed the lowest heap, by 2.0 eV."], "members": [{"member": "2 atoms", "note": "Its flat form's atoms differ in height by 1.2 Å, so that form isn't a level layer. In PBEsol and rev-vdW-DF2 a structure is from another search. Its own record lists doubts.", "r²SCAN+rVV10": -0.11, "PBEsol": -0.13, "rev-vdW-DF2": -0.41, "HSE06+D3(BJ)": 0.03}, {"member": "3 atoms", "note": "In PBEsol and rev-vdW-DF2 a structure is from another search. Its own record lists doubts.", "r²SCAN+rVV10": 1.43, "PBEsol": 1.69, "rev-vdW-DF2": 1.53}, {"member": "4 atoms", "note": "In PBEsol and rev-vdW-DF2 a structure is from another search. Its own record lists doubts.", "r²SCAN+rVV10": -0.67, "PBEsol": -0.59, "rev-vdW-DF2": -0.58}, {"member": "5 atoms", "note": "In PBEsol and rev-vdW-DF2 a structure is from another search. Its own record lists doubts.", "r²SCAN+rVV10": 0.2, "PBEsol": 0.27, "rev-vdW-DF2": 0.2}, {"member": "6 atoms", "note": "Its flat form's atoms differ in height by 0.8 Å, so that form isn't a level layer. In PBEsol and rev-vdW-DF2 a structure is from another search. Its own record lists doubts.", "r²SCAN+rVV10": -0.02, "PBEsol": 0.15, "rev-vdW-DF2": -0.07}], "agreement": {"margin": 0.05, "all methods": {"on_each_member's_sign": {"agree": 3, "disagree": 1, "too_close_to_tell": 1}, "on_each_pair's_order": {"agree": 10, "disagree": 0}}, "PBEsol against r²SCAN+rVV10": {"on_each_member's_sign": {"agree": 4, "disagree": 0, "too_close_to_tell": 1}, "on_each_pair's_order": {"agree": 10, "disagree": 0}, "mean_difference": 0.112, "mean_absolute_difference_as_percent_of_the_mean_size": 24.7, "mean_absolute_difference_in_changes_between_members_as_percent_of_their_mean_size": 14.6}, "rev-vdW-DF2 against r²SCAN+rVV10": {"on_each_member's_sign": {"agree": 4, "disagree": 0, "too_close_to_tell": 1}, "on_each_pair's_order": {"agree": 10, "disagree": 0}, "mean_difference": -0.032, "mean_absolute_difference_as_percent_of_the_mean_size": 22.2, "mean_absolute_difference_in_changes_between_members_as_percent_of_their_mean_size": 20.8}}}, {"quantity": "energy per atom over the bulk metal, in eV", "methods_and_checks": ["Slab DFT in our DFT code, on the lowest flat and heaped clusters that a search with learned potentials and DFT found. Each semilocal method relaxed those, and any hybrid's or VASP's values are single points. A positive binding is a gain. One that breaks or much stretches a bond of the slab counts as reacted, and is used only where no other was found, or where most clusters react. A cluster is heaped if an atom sits on top of others, or stands over 1.2 Å above one and clearly further from the slab, so an upright one counts. Any other is called flat, and can be tilted, puckered or even three-dimensional. Either may be a saddle. This method missed our own marks against measurements. In r²SCAN+rVV10, dimers' binding on metals had a median error of 47% (0.09 eV; always guessing the measured median gives 34%), too strong in 6 of 14, with the right sign in 10 of 11 changes over 0.1 eV. Lone atoms' binding, nearly all on metals, had a median error of 26% (0.53 eV; always guessing the measured median gives 15%), too strong in 21 of 26, with the right sign in 48 of 62 changes over 0.1 eV. Whether the flat cluster of six is the lower gave the observed wetting in 50 of 59 pairs, and wrongly said 'wets' in 9 and 'does not wet' in 0, while guessing that metals alone are wetted gets 50. No nitride, silica or passivated face was among these. The search can miss a form's lowest cluster, and the slab, its mesh or a sheet's cell can be too small. A search of twice the effort from another seed, on 25 random pairs whose surface mostly stays intact, ended over 0.1 eV lower for 8 of 129 structures and as much higher for 1 (by at most 1.2 eV, or 11% of that one's binding against free atoms). It found 6 forms that the first hadn't, and missed 3. With a denser mesh (and a metal one layer thicker) or a wider sheet, the binding per atom of 12 clusters of four against free atoms moved by at most 0.09 eV (2%). Heaped less flat moved by at most 0.11 eV (10% of its mean size), but for one case whose new search missed the lowest heap, by 2.0 eV."], "members": [{"member": "2 atoms", "note": "Its flat form's atoms differ in height by 1.2 Å, so that form isn't a level layer. In PBEsol and rev-vdW-DF2 a structure is from another search. Its own record lists doubts.", "r²SCAN+rVV10": -0.15, "PBEsol": -0.02, "rev-vdW-DF2": -0.09}, {"member": "3 atoms", "note": "In PBEsol and rev-vdW-DF2 a structure is from another search. Its own record lists doubts.", "r²SCAN+rVV10": -0.64, "PBEsol": -0.61, "rev-vdW-DF2": -0.67}, {"member": "4 atoms", "note": "In PBEsol and rev-vdW-DF2 a structure is from another search. Its own record lists doubts.", "r²SCAN+rVV10": -0.36, "PBEsol": -0.33, "rev-vdW-DF2": -0.43}, {"member": "5 atoms", "note": "In PBEsol and rev-vdW-DF2 a structure is from another search. Its own record lists doubts.", "r²SCAN+rVV10": -0.37, "PBEsol": -0.34, "rev-vdW-DF2": -0.45}, {"member": "6 atoms", "note": "Its flat form's atoms differ in height by 0.8 Å, so that form isn't a level layer. In PBEsol and rev-vdW-DF2 a structure is from another search. Its own record lists doubts.", "r²SCAN+rVV10": -0.34, "PBEsol": -0.32, "rev-vdW-DF2": -0.41}], "agreement": {"margin": 0.04, "all methods": {"on_each_member's_sign": {"agree": 4, "disagree": 0, "too_close_to_tell": 1}, "on_each_pair's_order": {"agree": 7, "disagree": 0, "too_close_to_tell": 3}}, "PBEsol against r²SCAN+rVV10": {"on_each_member's_sign": {"agree": 4, "disagree": 0, "too_close_to_tell": 1}, "on_each_pair's_order": {"agree": 7, "disagree": 0, "too_close_to_tell": 3}, "mean_difference": 0.048, "mean_absolute_difference_as_percent_of_the_mean_size": 12.9, "mean_absolute_difference_in_changes_between_members_as_percent_of_their_mean_size": 21.8}, "rev-vdW-DF2 against r²SCAN+rVV10": {"on_each_member's_sign": {"agree": 5, "disagree": 0}, "on_each_pair's_order": {"agree": 7, "disagree": 0, "too_close_to_tell": 3}, "mean_difference": -0.038, "mean_absolute_difference_as_percent_of_the_mean_size": 16.7, "mean_absolute_difference_in_changes_between_members_as_percent_of_their_mean_size": 31.7}}}, {"quantity": "heaped less flat, for the whole cluster (positive if flat is lower), in eV", "methods_and_checks": ["Slab DFT in our DFT code, on the lowest flat and heaped clusters that a search with learned potentials and DFT found. Each semilocal method relaxed those, and any hybrid's or VASP's values are single points. A positive binding is a gain. One that breaks or much stretches a bond of the slab counts as reacted, and is used only where no other was found, or where most clusters react. A cluster is heaped if an atom sits on top of others, or stands over 1.2 Å above one and clearly further from the slab, so an upright one counts. Any other is called flat, and can be tilted, puckered or even three-dimensional. Either may be a saddle. This method missed our own marks against measurements. In r²SCAN+rVV10, dimers' binding on metals had a median error of 47% (0.09 eV; always guessing the measured median gives 34%), too strong in 6 of 14, with the right sign in 10 of 11 changes over 0.1 eV. Lone atoms' binding, nearly all on metals, had a median error of 26% (0.53 eV; always guessing the measured median gives 15%), too strong in 21 of 26, with the right sign in 48 of 62 changes over 0.1 eV. Whether the flat cluster of six is the lower gave the observed wetting in 50 of 59 pairs, and wrongly said 'wets' in 9 and 'does not wet' in 0, while guessing that metals alone are wetted gets 50. No nitride, silica or passivated face was among these. The search can miss a form's lowest cluster, and the slab, its mesh or a sheet's cell can be too small. A search of twice the effort from another seed, on 25 random pairs whose surface mostly stays intact, ended over 0.1 eV lower for 8 of 129 structures and as much higher for 1 (by at most 1.2 eV, or 11% of that one's binding against free atoms). It found 6 forms that the first hadn't, and missed 3. With a denser mesh (and a metal one layer thicker) or a wider sheet, the binding per atom of 12 clusters of four against free atoms moved by at most 0.09 eV (2%). Heaped less flat moved by at most 0.11 eV (10% of its mean size), but for one case whose new search missed the lowest heap, by 2.0 eV."], "members": [{"member": "3 atoms", "note": "In PBEsol and rev-vdW-DF2 a structure is from another search. Its own record lists doubts.", "r²SCAN+rVV10": 2.26, "PBEsol": 2.07, "rev-vdW-DF2": 1.98}, {"member": "4 atoms", "note": "In PBEsol and rev-vdW-DF2 a structure is from another search. Its own record lists doubts.", "r²SCAN+rVV10": 0.43, "PBEsol": 0.41, "rev-vdW-DF2": 0.18, "HSE06+D3(BJ)": 0.31}, {"member": "5 atoms", "note": "In PBEsol and rev-vdW-DF2 a structure is from another search. Its own record lists doubts.", "r²SCAN+rVV10": 0.58, "PBEsol": 0.5, "rev-vdW-DF2": 0.4}, {"member": "6 atoms", "note": "Its flat form's atoms differ in height by 0.8 Å, so that form isn't a level layer. In PBEsol and rev-vdW-DF2 a structure is from another search. Its own record lists doubts.", "r²SCAN+rVV10": 0.95, "rev-vdW-DF2": 0.63, "HSE06+D3(BJ)": 0.96}], "agreement": {"margin": 0.05, "all methods": {"on_each_member's_sign": {"agree": 4, "disagree": 0}, "on_each_pair's_order": {"agree": 6, "disagree": 0}}, "rev-vdW-DF2 against r²SCAN+rVV10": {"on_each_member's_sign": {"agree": 4, "disagree": 0}, "on_each_pair's_order": {"agree": 6, "disagree": 0}, "mean_difference": -0.257, "mean_absolute_difference_as_percent_of_the_mean_size": 24.4, "mean_absolute_difference_in_changes_between_members_as_percent_of_their_mean_size": 7.7}, "PBEsol against r²SCAN+rVV10": {"on_each_member's_sign": {"agree": 3, "disagree": 0}, "on_each_pair's_order": {"agree": 3, "disagree": 0}, "mean_difference": -0.0967, "mean_absolute_difference_as_percent_of_the_mean_size": 8.9, "mean_absolute_difference_in_changes_between_members_as_percent_of_their_mean_size": 9.3}, "HSE06+D3(BJ) against r²SCAN+rVV10": {"on_each_member's_sign": {"agree": 2, "disagree": 0}, "on_each_pair's_order": {"agree": 1, "disagree": 0}, "mean_difference": -0.055, "mean_absolute_difference_as_percent_of_the_mean_size": 9.4, "mean_absolute_difference_in_changes_between_members_as_percent_of_their_mean_size": 25.0}}}]}